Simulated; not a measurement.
{"formula": "In7AlSb8", "space_group": "F-43m", "property": "vacancy", "of": {"defect": "In vacancy", "site": ["In", "4a", 0, 0, 0], "charge": 0}, "method": {"name": "r²SCAN+rVV10 supercell, relaxed in a fixed cell", "program": "dft", "known_error": "In 25 pure metals the vacancy's energy was 0.3 eV from the measured one on average and up to 1.1 eV off, and five vacancies other than O's in compounds with a gap were 0.2 to 1.1 eV too low; no alloy or metallic compound was checked, and of magnetic compounds only two oxides, whose O vacancies were 0.3 and 0.9 eV too high."}, "notes": ["It is in a supercell of 64 atoms that repeats every 12.9 Å.", "In the compound the chemical potential of In is at most its element's, and wherever it is lower, the vacancy costs less by as much.", "The search can miss a lower form, in which a neighbouring anion moves into the empty site. Our studies of charges, which also began from that form, put 8 of 47 such vacancies 0.3 to 1.2 eV lower when neutral.", "This functional tends to spread holes that may really be localised, with a distortion and a deep level, and no starting structure was made to localise a single one.", "Only the neutral defect was calculated, though in a crystal with a gap a charged one may cost less.", "An element's sites are numbered in the order in which the structure lists them.", "The values leave out spin–orbit coupling.", "The remaining notes are on the crystal's structure and ground state.", "The ground state's two gaps alone don't show whether spin–orbit coupling has inverted the bands.", "With spin–orbit coupling a gap in r²SCAN+rVV10 is usually too narrow, unless the bands are inverted, so it needn't be nearer the real one than the gap without."], "caution": "Some of these results are doubtful; see the notes after them.", "values": {"formation_energy_with_its_atom_put_in_its_element_eV": 2.37, "the_same_with_no_atom_moved_eV": 3.18, "element_as": "fcc In (space group Fm-3m)", "change_of_net_moment_muB": null}, "structure": {"cell": {"a": 12.947}, "sites": [["In", "4a", 0, 0, 0], ["In", "24g", 0.0008, 0.25, 0.25], ["Al", "4b", 0.5, 0.5, 0.5], ["Sb", "16e", 0.3792, 0.3792, 0.3792], ["Sb", "16e", 0.875, 0.875, 0.875]], "relaxed_in": "r²SCAN+rVV10", "starting_structure": "an ordered model of a disordered alloy, made by putting other elements into a structure from the Materials Project or the Crystallography Open Database and relaxing it with the learned potential PET-OMat"}, "ground_state": {"method": "r²SCAN+rVV10", "program": "dft", "energy_above_hull_meV_per_atom": 5, "magnetic_order": "none"}, "notes_on_the_results": {"notes": ["Of the sites that DFT relaxed, the cheapest is In1. The energy with no atom moved is rough, since it adds the gain by relaxing as found on the relaxation's coarser k-points.", "Relaxing moves the nearest atoms: 4 Sb by 0.47 Å inwards.", "It has no moment in this cell, where both spins share an odd number of electrons equally, though a lone vacancy would have at least one unpaired. The crystal's gap in r²SCAN+rVV10 is 0.34 eV, and the vacancy leaves 3.0 holes in the valence band or near it. Electrons or holes crowd the band of so small a cell, and an estimate of that, 0.17 eV, has been taken off the energy. Even so, the vacancy's energy can lie 0.5 eV from a lone one's.", "The final run's finer k-points raised the vacancy's energy by 0.17 eV, which is included. A learned potential (PET-OMat) gave DFT its first guesses, and found no other low minimum by pushing the atoms around this vacancy. From the undistorted crystal, DFT reached the same energy. Four further starting structures for DFT had a new bond between two of the vacancy's anions. Those gave no clearly lower form. Also relaxed: In2, 0.12 eV higher (its largest move is Sb's 0.49 Å).", "The remaining notes are on the crystal's structure and ground state.", "In r²SCAN+rVV10, a gap as narrow as this crystal's is often half the real one, or less."]}, "run_times": {"this_property": ["The learned potential PET-OMat, relaxations of a supercell with a vacancy (63 atoms, 2 defect positions): 22 s on 16 vCPUs (Intel Xeon).", "r²SCAN+rVV10 relaxation in a fixed cell, 17 runs (4 k-points): from 21 s (64 atoms, 4 steps) to 82 s (63 atoms, spin-polarised, 4 steps) on 16 vCPUs (AMD EPYC), summing to 14 min.", "r²SCAN+rVV10 single point, 22 runs (63 atoms, spin-polarised): from 28 s (4 k-points) to 2.9 min (3×3×3 k-mesh) on 16 vCPUs (AMD EPYC), summing to 20 min.", "r²SCAN+rVV10 single point, 2 runs (16 atoms): 13 s (16 k-points) and 23 s (108 k-points) on 4 vCPUs (AMD EPYC).", "Together these used 9.2 vCPU-hours.", "Its runs, timed or not, include those on the perfect crystal, but not any shared ones behind its element's energy."]}}